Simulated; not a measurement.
{"formula": "Bi2InO6", "space_group": "P321", "property": "relaxed structure and formation energy", "method": {"name": "r²SCAN", "program": "dft", "known_error": "On oxides and halides in our tests, it missed measured formation enthalpies by 0.07 eV per atom and volumes by 1% on average. Its competing phases and elements may have used any of our builds. Put on one zero, their energies agreed within 0.13 meV per atom in nine of ten, but about one magnetic run in fifty ended in another state."}, "notes": ["A learned potential took the relaxation's first steps, and DFT finished it. No distortion of lower symmetry was looked for, except any that an order of spins or orbitals brings, so the crystal may be unstable against one.", "The values with spin–orbit coupling rest on a further run, with no atom moved. All the others leave it out. In our tests on four compounds of Pb, formation energies lay 0.12 eV per atom below measured enthalpies on average without the coupling, and 0.03 below with it.", "The hull is built from a list of measured and predicted phases of these elements, in the same method. Most of those were relaxed by a learned potential and then loosely by DFT, which in a few left the potential's cell as it was.", "Without spin–orbit coupling, which lowers free atoms of Tl, Pb, Bi and Po, the cohesive energy is too high.", "The states at the Fermi level are averaged over about 0.1 eV.", "A label such as Bi1 counts that element's sites, in the structure's order.", "The formation energy is relative to rhombohedral Bi, tetragonal In and O₂ molecules.", "Our list of phases has no other structure of this formula, so none was compared."], "caution": "Some of these results are doubtful; see the notes after them.", "values": {"formation_energy_eV_per_atom": -1.183, "energy_above_hull_meV_per_atom": 70, "cohesive_energy_eV_per_atom": 3.85, "band_gap_eV": 0.0, "states_at_fermi_level_per_eV_per_atom": 0.2, "unenhanced_sommerfeld_coefficient_mJ_per_K2_per_mol_of_atoms": 0.46, "density_g_per_cm3": 8.44, "volume_Å3_per_atom": 13.74, "magnetic_order": "none", "formation_energy_with_spin_orbit_eV_per_atom": -1.074, "band_gap_with_spin_orbit_eV": 0.0, "states_at_fermi_level_with_spin_orbit_per_eV_per_atom": 0.2, "dimensions_of_bonding": 3, "is_polar": false, "nearest_neighbours_Å": {"Bi–O": 2.1, "In–O": 2.15}, "neighbours": {"Bi1": "6 O (2 at 2.19, 2 at 2.23 and 2 at 2.27 Å) [BiO₆ octahedron, angles 77 to 97°]", "Bi2": "6 O (2 at 2.10, 2 at 2.14 and 2 at 2.17 Å) [BiO₆ octahedron, angles 81 to 101°]", "In1 and In2": "6 O at 2.15 to 2.16 Å [InO₆ octahedron, angles 81 to 95°]", "O1, O2 and O3": "2 Bi at 2.10 to 2.27 Å and 1 In at 2.15 to 2.16 Å"}, "shortest_distances_of_other_pairs_Å": {"Bi–In": 3.28, "Bi–Bi": 3.97}, "lowest_mixture_of_other_formulas": [{"formula": "Bi3InO7", "space_group": "Ima2", "share_of_atoms": 0.815, "formation_energy_eV_per_atom": -1.325, "structure_is_from": "our own calculations"}, {"formula": "O2", "space_group": "C2/m", "share_of_atoms": 0.093, "formation_energy_eV_per_atom": -0.028, "structure_is_from": "the Materials Project"}, {"formula": "In2O3", "space_group": "Ia-3", "share_of_atoms": 0.093, "formation_energy_eV_per_atom": -1.851, "structure_is_from": "the Materials Project"}], "energy_above_that_mixture_meV_per_atom": 70}, "structure": {"cell": {"a": 9.392, "c": 4.856}, "sites": [["Bi", "3e", 0.362, 0, 0], ["Bi", "3f", 0.6967, 0, 0.5], ["In", "1a", 0, 0, 0], ["In", "2d", "1/3", "2/3", 0.4969], ["O", "6g", 0.0994, 0.2225, 0.2365], ["O", "6g", 0.1095, 0.5791, 0.265], ["O", "6g", 0.2181, 0.4402, 0.7293]], "relaxed_in": "r²SCAN", "before_relaxation": {"source": "a calculated one from the Alexandria database", "space_group": "P321", "cell": {"a": 9.546, "c": 4.917}, "sites": [["Bi", "3e", 0.3608, 0, 0], ["Bi", "3f", 0.6955, 0, 0.5], ["In", "1a", 0, 0, 0], ["In", "2d", "1/3", "2/3", 0.4963], ["O", "6g", 0.0978, 0.2215, 0.2367], ["O", "6g", 0.111, 0.5798, 0.2635], ["O", "6g", 0.2192, 0.4419, 0.73]]}}, "notes_on_the_results": {"notes": ["Through its 6 O, Bi1 shares an edge with 1 In, and corners with 6 Bi (Bi–O–Bi 131 to 132°) and 4 In. Through its 6 O, Bi2 shares edges with 2 In, and corners with 6 Bi (Bi–O–Bi 131 to 132°) and 2 In. Through its 6 O, each In shares edges with 3 Bi, and corners with 6 Bi.", "No moments survive from a start with parallel spins.", "By the formula's charges, its Bi has a partly filled s shell, so in the real crystal those ions may split into two valences and open a gap. In our tests BaBiO₃, SrBiO₃ and BiO₂ were metals with one Bi site, but had gaps in lower forms with two."]}, "run_times": {"relaxation_and_ground_state": ["The learned potential PET-MAD, first guess at the structure, which DFT may not use (27 atoms): 10 s on 4 vCPUs (Intel Xeon).", "r²SCAN single point (27 atoms, 36 k-points, spin-polarised): 25 s on 4 vCPUs (AMD EPYC 9R45).", "r²SCAN single point, 2 runs (27 atoms): 15 s (45 k-points, spin-polarised, light settings) and 19 s (270 k-points) on 16 vCPUs.", "r²SCAN single point (27 atoms, 45 k-points, light settings): 3 s on one H100 GPU.", "r²SCAN relaxation (27 atoms, 128 k-points, 5 steps): 23 s on 16 vCPUs (AMD EPYC).", "r²SCAN single point with band energies (27 atoms, 180 k-points, bands at 84 k-points): 83 s on 4 vCPUs (AMD EPYC 9R45).", "r²SCAN single point with density of states (27 atoms, 45 k-points, 360-point k-mesh for the density of states): 45 s on 16 vCPUs (Intel Xeon).", "r²SCAN+SOC single point with density of states (27 atoms, 45 k-points, 360-point k-mesh for the density of states): 44 s on 16 vCPUs (AMD EPYC).", "Together these used 47 vCPU-minutes and 3 s of an H100."]}}